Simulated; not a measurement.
{"formula": "CuHg2GaS4", "space_group": "I-4", "property": "spin–orbit splittings at the band edges", "method": {"name": "r²SCAN with spin–orbit coupling", "program": "dft", "known_error": "In our tests on 11 semiconductors with no atom heavier than tellurium, r²SCAN's split-off energies were typically 5% under the measured ones (in Carrier and Wei, arXiv:cond-mat/0403409), while its gaps are usually too narrow, and its spin splittings have had only one test against measurement (Sakano et al., arXiv:1205.3005)."}, "notes": ["The bands, and so the gap, were made self-consistent with spin–orbit coupling, with no atom moved.", "The remaining notes are on the crystal's structure and ground state.", "The ground state's two gaps alone don't show whether spin–orbit coupling has inverted the bands.", "r²SCAN puts Cu's and Ag's filled d levels too high, so such a compound's gap is typically 0.6 to 1.1 eV too narrow, and can close."], "caution": "Some of these results are doubtful; see the notes after them.", "values": {"r²SCAN_gap_without_the_coupling_eV": 0.18, "r²SCAN_gap_with_the_coupling_eV": 0.15, "valence_top_at": "Γ", "conduction_bottom_at": "Γ", "valence_split_off_energy_eV": 0.066, "valence_spin_splitting_meV": 0, "valence_spin_splitting_coefficient_α_eV_Å": 0.1, "conduction_spin_splitting_meV": 0, "conduction_spin_splitting_coefficient_α_eV_Å": 0.05}, "structure": {"cell": {"a": 5.661, "c": 10.972}, "sites": [["Cu", "2a", 0, 0, 0], ["Hg", "2b", 0, 0, 0.5], ["Hg", "2c", 0, 0.5, 0.25], ["Ga", "2d", 0, 0.5, 0.75], ["S", "8g", 0.2075, 0.2506, 0.8758]], "relaxed_in": "r²SCAN", "starting_structure": "a calculated one from the Alexandria database"}, "ground_state": {"method": "r²SCAN", "program": "dft", "energy_above_hull_meV_per_atom": 17, "magnetic_order": "none"}, "notes_on_the_results": {"notes": ["r²SCAN's gap with the coupling, 0.15 eV, is well under HSE06's with spin–orbit coupling, 0.97, which can make the spin splittings many times too large.", "Without the coupling, the valence edge at Γ has three levels within 58 meV. With it, the second pair of levels there lies 56 meV lower than the first, and the third 101 meV lower. That fits one threefold level which the crystal field has split, with a split-off energy of 66 meV, though the levels' orbitals weren't examined. The coupling has the reverse of its sign in p orbitals, so papers often give this energy a minus sign.", "Without the coupling, the conduction edge isn't a threefold level that lies clear of the other bands, so it gets no split-off energy.", "Spins at the valence edge: the band's two branches lie within 1 meV of each other. Near Γ they part by 2αk, with a linear coefficient α of 0.10 eV Å across [0 0 1] and next to nothing along it. The spins turn the opposite way to k as k goes round the point, in Dresselhaus's pattern. Their component along any one axis makes up at most 50% of their squared length, with each direction of k weighted by its splitting squared.", "Spins at the conduction edge: the band's two branches lie within 1 meV of each other. Near Γ they part by 2αk, with a linear coefficient α of 0.05 eV Å across [0 0 1] and next to nothing along it. The spins turn the opposite way to k as k goes round the point, in Dresselhaus's pattern. Their component along any one axis makes up at most 50% of their squared length, with each direction of k weighted by its splitting squared."]}, "run_times": {"this_property": ["r²SCAN+SOC single point with band energies (8 atoms, 5×5×5 k-mesh, with a search for the band edges): 37 s on 16 vCPUs (AMD EPYC)."]}}